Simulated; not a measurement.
{"formula": "Cu2O", "space_group": "P2_1/m", "property": "plasma frequency and Fermi velocity", "method": {"name": "r²SCAN", "program": "The DFT code and BoltzTraP2 26.3.1", "known_error": "In our tests on 28 metals, its plasma frequencies missed the measured ones by 13% in the median and were mostly too high, most of all in the magnets Fe and FeSn, at 1.7 and 2.6 times the measured."}, "notes": ["The remaining notes are on the crystal's structure and ground state.", "r²SCAN binds monovalent Cu in oxides too weakly against divalent Cu and the metal, by about 0.1 eV for each Cu atom in our test against measurement. So it makes Cu₂O unstable against CuO and Cu, though the real one is stable.", "r²SCAN puts Cu's and Ag's filled d levels too high, so such a compound's gap is typically 0.8 to 1.5 eV too narrow, and can close."], "caution": "Some of these results are doubtful; see the notes after them.", "structure": {"cell": {"a": 3.211, "b": 5.191, "c": 4.547, "beta": 99.09}, "sites": [["Cu", "2a", 0, 0, 0], ["Cu", "2d", 0.5, 0, 0.5], ["O", "2e", 0.1433, 0.25, 0.2929]], "relaxed_in": "r²SCAN", "starting_structure": "a calculated one from the Open Quantum Materials Database"}, "values": {"plasma_frequency_eV": null, "rms_fermi_velocity_1e5_m_per_s": null, "resistivity_times_mean_free_path_1e-16_ohm_m2": null}, "ground_state": {"method": "r²SCAN", "program": "dft", "energy_above_hull_meV_per_atom": 162, "magnetic_order": "none"}, "notes_on_the_results": {"notes": ["BoltzTraP2 interpolated the bands from 15404 irreducible k-points. The sums over the Fermi surface are at 300 K, without spin–orbit coupling. The plasma frequency is Drude's, unscreened. All electrons are taken to have one mean free path λ, which isn't calculated. Correlations that make electrons heavier are left out. The figures below failed a check, so they are only a guide, and aren't given as values.", "The plasma frequency is 0.98 eV at 11° from the normal to the ab plane, 0.81 along b and 0.39 at 11° from a, with a root mean square of 0.77. The root-mean-square velocity is 4.41 × 10⁵ m/s.", "The resistivity times λ is 347 × 10⁻¹⁶ Ω m² along b, 374 at 7° from the normal to the ab plane and 979 at 7° from a, with a harmonic mean of 456.", "With under 0.02 states per eV and atom at the Fermi level the sums are unsure, since the k-meshes may miss or misjudge such small pockets of carriers.", "The remaining notes are on the crystal's structure and ground state.", "The crystal's relaxation began in space group P2_1 with 6 atoms in the primitive cell, and ended within 0.03 Å of the higher symmetry of space group P2_1/m.", "Another structure of this formula, a measured one (COD 9007497) in space group Pn-3m, lies 136 meV per atom below the crystal."]}, "run_times": {"this_property": ["r²SCAN single point with band energies, 5 runs (6 atoms, 560 k-points): from 21 s to 26 s (both of those: bands at 320 k-points) on 4 vCPUs (AMD EPYC), summing to 1.9 min.", "r²SCAN single point with band energies, 16 runs (6 atoms, 560 k-points): from 14 s (bands at 1,019 k-points) to 21 s (bands at 1,711 k-points) on 16 vCPUs (AMD EPYC), summing to 4.7 min.", "BoltzTraP2, band interpolation and Boltzmann transport, 3 runs (6 atoms, 3 bands): from 2 s (288 irreducible k-points) to 16 s (2,037 irreducible k-points) on 4 vCPUs (AMD EPYC), summing to 21 s.", "BoltzTraP2, band interpolation and Boltzmann transport, 2 runs (6 atoms, 3 bands): 73 s (5,620 irreducible k-points) and 16 min (15,404 irreducible k-points) on 32 vCPUs (Intel Xeon).", "Together these used 11 vCPU-hours."]}}